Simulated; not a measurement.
{"formula": "V13Fe2", "space_group": "P-1", "property": "Bader charges", "method": {"name": "r²SCAN, with Bader's analysis of the density", "program": "our DFT code", "known_error": "In our tests on over 100 crystals, our DFT code's and VASP's mean charges of an element differed by 0.01 e in the median, and by about 0.3 e at most, in perchlorates, where our DFT code's match a calculation with all the electrons."}, "notes": ["Sites are numbered by element in the order of the structure's list, and are given only where an element's atoms differ by 0.05 e or more.", "A Bader charge is not an oxidation state: in a salt it's usually smaller, and in an alloy it also counts how the atoms share the space.", "Our own script averages the atoms' charges, and gives any maximum of the density on a bond between two like atoms of a non-metal or metalloid to those atoms.", "Electrons between the atoms, as in an electride, count as an atom's unless the density has a maximum there.", "The remaining notes are on the crystal's structure and ground state.", "r²SCAN puts the magnetic metals Cr, Fe and Co too low in energy beside many of their compounds, so one that has been made can seem unstable, most of all where that element is among its competing phases.", "r²SCAN can give a metal moments that are too large, or that the real one lacks, and can choose the wrong order."], "values": {"mean_charges_e": {"V": 0.18, "Fe": -1.2}, "charges_of_unlike_sites_e": {"V1": 0.1, "V2": 0.24, "V3": 0.25, "V4": 0.06, "V5": 0.27, "V6": 0.19, "V7": 0.14}, "mean_basin_volumes_Å3": {"V": 12.4, "Fe": 15.6}}, "structure": {"cell": {"a": 4.903, "b": 6.585, "c": 6.607, "alpha": 66.2, "beta": 82.08, "gamma": 81.65}, "sites": [["V", "1a", 0, 0, 0], ["V", "2i", 0.0666, 0.7313, 0.3999], ["V", "2i", 0.1955, 0.2054, 0.1972], ["V", "2i", 0.2688, 0.9358, 0.5994], ["V", "2i", 0.3268, 0.6652, -0.0005], ["V", "2i", 0.4102, 0.4028, 0.3932], ["V", "2i", 0.4642, 0.1364, 0.8002], ["Fe", "2i", 0.1337, 0.4671, 0.7988]], "relaxed_in": "r²SCAN", "starting_structure": "a calculated one from the Alexandria database"}, "ground_state": {"method": "r²SCAN", "program": "our DFT code", "energy_above_hull_meV_per_atom": 6, "magnetic_order": "ferrimagnetic"}, "run_times": {"this_property": ["Our DFT code, r²SCAN single point with Bader charges (15 atoms, 480 k-points, spin-polarised): 4.2 min on 16 vCPUs (AMD EPYC)."]}}